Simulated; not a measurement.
{"formula": "Li4GdBiO6", "space_group": "C2", "property": "refractive index and optical absorption", "method": {"name": "r²SCAN by independent particles, moved to HSE06's gap, without excitons, local fields, phonons or spin–orbit coupling", "program": "dft", "known_error": "We have no test on magnets, and in our tests on 54 other crystals with direct gaps over 1.2 eV, it missed the refractive index measured below the gap by 3% on average."}, "notes": ["In a magnet one shift for all transitions is crude, and those within an ion's own shell, which colour many such crystals, are missing. If p, d or f levels of Bi form a band edge, spin–orbit coupling mixes them, which can brighten a weak or forbidden transition, though not one that parity forbids, and can shrink the spread between polarisations. r²SCAN misplaces the f levels of Gd, so the transitions from or to them are unreliable.", "The onsets share the error of HSE06's gap. In our tests on 150 semiconductors to which it gave 1 to 4 eV, HSE06 missed the measured gap by 0.3 eV on average, and was up to about 1 eV too narrow in ionic ones.", "The remaining notes are on the crystal's structure and ground state.", "The gap in r²SCAN is typically 20 to 30% too narrow, by our tests.", "r²SCAN can choose the wrong magnetic order, or give one to a crystal that really has none."], "caution": "The crystal's structure or ground state is in some doubt; see the notes after the results.", "values": {"refractive_index_at_long_wavelengths": 1.96, "electronic_permittivity": 3.83, "refractive_index_at_589_nm": 2.02, "refractive_index_at_589_nm_by_polarisation": {"at 29° from c": 1.98, "at 12° from a": 2.02, "along b": 2.05}, "birefringence_at_long_wavelengths": 0.058, "birefringence_at_589_nm": 0.064, "abbe_number": 20, "onset_of_direct_absorption_at_1_per_μm_eV": 3.51, "onset_above_band_gap_eV": 0.24, "onset_of_direct_absorption_at_10_per_μm_eV": 4.06, "direct_absorption_at_589_nm_per_μm": 0, "efficiency_of_an_ideal_solar_cell_0.5_μm_thick_by_direct_absorption_percent": 1.2}, "structure": {"cell": {"a": 5.507, "b": 9.858, "c": 5.277, "beta": 107.15}, "sites": [["Li", "2a", 0, 0, 0], ["Li", "2a", 0, 0.3081, 0], ["Li", "2a", 0, 0.5912, 0], ["Li", "2b", 0, 0.1298, 0.5], ["Gd", "2b", 0, 0.7888, 0.5], ["Bi", "2b", 0, 0.4563, 0.5], ["O", "4c", 0.2138, 0.3004, 0.7374], ["O", "4c", 0.2415, 0.4579, 0.2546], ["O", "4c", 0.2262, 0.6098, 0.7404]], "relaxed_in": "r²SCAN", "starting_structure": "a calculated one from the Open Quantum Materials Database"}, "ground_state": {"method": "r²SCAN", "program": "dft", "energy_above_hull_meV_per_atom": 56, "magnetic_order": "ferromagnetic", "kind_of_order_is_decided_in_this_method": false}, "notes_on_the_results": {"notes": ["Every transition is moved up by 1.03 eV, which makes the least direct gap 3.45 eV, as in HSE06. The band gap in HSE06 is 3.27 eV, and without phonons nothing is absorbed between the two.", "The transition across r²SCAN's least direct gap, at Γ, is weak: its Kane energy 2|p|²/m is 0.86 eV, as a mean over polarisations. The first transition at that point whose mean Kane energy is 1 eV or more lies 0.07 eV higher.", "Some polarisation reaches 1 per μm at 3.46 eV, and at 3.55 eV all of them do, a spread of 0.08 eV. The first polarisation lies at 28° from c and the last at 8° from a, 87° apart.", "Up to 10 eV, the mean ε₂, smoothed by 0.1 eV, has peaks of 2.7 at 4.6 eV, 0.75 at 6.9 eV, 6.6 at 7.8 eV and 5.4 at 9.0 eV.", "The remaining notes are on the crystal's structure and ground state.", "The magnetic order is undecided, since the lowest states are too close to rank with confidence.", "The gap depends on the order: in r²SCAN and on the same k-points, another state, with opposed spins and no net moment, has a gap that is 0.05 eV wider."]}, "run_times": {"this_property": ["HSE06 single point with band energies (12 atoms, 60 k-points, bands at 4 k-points, spin-polarised): 46 s on 16 vCPUs (Intel Xeon).", "r²SCAN single point with independent-particle optics (12 atoms, 288 k-points, 89 bands, k·p interpolation between the k-points, spin-polarised): 90 s on 16 vCPUs (Intel Xeon).", "r²SCAN single point with independent-particle optics (12 atoms, 288 k-points, 1 k-point for the optics, 29 empty bands, spin-polarised): 30 s on 16 vCPUs (AMD EPYC).", "Together these used 44 vCPU-minutes."]}}